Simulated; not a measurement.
{"material": "amorphous SiO₂/largely crystalline HfO₂ with an oxide layer of 75% Ca and 25% Ra", "family": "dipole layers between amorphous silica and largely crystalline hafnia", "design": {"dopant": "Ca", "codopant": "Ra", "share": 25}, "added_cations_1e14_per_cm2": {"Ca": 5.44, "Ra": 1.81}, "method": "Learned potentials made this structure. NEP89 quenched the two films, and PET-MAD relaxed them, and then, with every mass set to 25 u, melted the middle of the stack at 5000 K, held it at 3200 K for 4.5 ps, cooled it to 1400 K in 9 ps and then to 100 K, and relaxed it. r²SCAN at 500 eV (PAW, Γ point, dipole correction) then relaxed it for up to 12 steps, towards 0.12 eV/Å. Atoms tagged 0 stayed where the potentials put them, and those tagged 2 moved as one body. The undoped stacks' and crystalline oxides' values were calculated beforehand in the DFT code, with the same PAW files. A threshold shift is the vacuum step of a blank, which is the same stack with a layer of HfO₂, less this stack's.", "check_against_measurements": "This method missed its check: for six elements, differences between mean shifts were 0.32 V off, where 0.25 was allowed and predicting no change gives 0.44. That supports a large change's direction, and not its size. The other quantities are unchecked. No measured shift was compared for Ca. No measured shift was compared for Ra.", "limits": "There is no silicon channel, gate metal or fixed charge, and the layer was put at the interface by hand. The potentials have no explicit long-range electrostatics. PET-MAD's energies favour large dipoles more than r²SCAN's do, so it probably exaggerates differences between layers. The slab's free faces can set its gap. The melt's height is fixed by an assumed volume for each oxide, which the added thickness mostly repeats.", "note": "This is one small glass. Its step scatters from glass to glass by 0.6 to 1.2 V, depending on the layer, so only the mean of many is a prediction. A state's shares are as the DFT code divides it among the atoms, and another division would give other shares.", "zero_of_the_shifts": "The blank only adds HfO₂ to HfO₂, which should shift nothing, yet its vacuum step lies 0.26 ± 0.05 V from that of the stack with no layer, for an unknown cause. So the zero of these shifts is unsure by about that much, and those from the blank were mostly more negative than the measured ones.", "threshold_shift_of_all_cells_V": {"mean": -1.107, "standard_error": 0.083, "cells": 127, "mean_from_the_stack_with_no_layer": -0.846}, "r2SCAN": {"vacuum_step_hafnia_less_silica_eV": -1.756, "slab_gap_eV": 3.27, "highest_filled_state_shares": {"Si": 0.05, "O": 0.94, "Hf": 0.0, "Ca": 0.0, "Ra": 0.01}, "lowest_empty_state_shares": {"Si": 0.0, "O": 0.4, "Hf": 0.6, "Ca": 0.0, "Ra": 0.0}, "threshold_shift_V": -0.077, "largest_force_left_eV_per_angstrom": 0.336, "dopants": {"Ca": {"effective_coordination_number": 5.24, "oxygen_bond_angstrom": 2.392, "share_of_its_oxygens_on_Si": 0.47, "share_of_its_oxygens_on_Hf": 0.67}, "Ra": {"effective_coordination_number": 6.77, "oxygen_bond_angstrom": 2.813, "share_of_its_oxygens_on_Si": 0.62, "share_of_its_oxygens_on_Hf": 0.56}}, "Si_O_Si_bridges": 41, "oxygens_on_one_Si": 14, "O_O_bonds": 0}, "structure_from_the_learned_potentials": {"cell_angstrom": [10.5, 10.5, 29.0], "elements": "Si O O O O Si O Si O O O O O O O O Si O O O O Si Si O Si Si Si Si O O O O O O O O O Si O O O Si Si O O O Si O Si Si Si Si O O Si O O O O O O O Si Si O O Si Si O Si O O Hf O O O Hf O O Hf O Hf Hf Hf O O O Hf Hf Hf O O O O O O O O O O O Hf O Hf Hf O O O Hf Hf O Hf O Hf O O O O O Hf Hf O O O O O Hf O O O O Hf Hf O Hf O O O O O O O Hf Hf Ca O O O Ra O Ca Ca O Ca O Ra Ca O Ca O", "tags": "1111100110011010000000000111011101111111110010011001101101101011000000012121111111212112121212121221222211211111112122222122211122122111222212221111111111111111", "positions_angstrom": [[2.733, 0.006, 11.158], [4.253, 1.699, 16.768], [10.378, 0.01, 11.722], [2.668, 9.073, 11.983], [4.201, 0.034, 10.432], [8.188, 0.898, 6.792], [1.486, 5.811, 5.143], [5.65, 4.676, 10.357], [0.145, 8.006, 12.282], [5.612, 6.841, 7.139], [10.018, 4.666, 8.402], [6.393, 5.618, 9.268], [9.456, 4.895, 11.719], [2.063, 1.444, 7.763], [8.203, 1.426, 11.064], [3.98, 1.221, 5.814], [5.26, 0.381, 6.385], [0.76, 6.857, 7.458], [5.217, 0.581, 7.985], [10.128, 4.132, 5.896], [8.543, 2.496, 7.118], [6.962, 6.324, 7.938], [1.515, 7.2, 6.052], [6.756, 0.891, 5.98], [4.861, 9.972, 9.093], [1.757, 7.927, 12.619], [9.756, 1.387, 11.021], [8.016, 4.812, 12.539], [9.312, 0.175, 5.817], [4.739, 4.116, 16.927], [8.065, 6.196, 13.461], [4.15, 5.317, 10.761], [3.102, 7.544, 6.266], [8.294, 9.17, 12.689], [6.641, 4.853, 11.701], [2.806, 1.139, 12.241], [6.305, 9.441, 9.718], [0.255, 4.022, 12.217], [1.771, 10.39, 9.87], [10.37, 1.531, 9.483], [5.466, 3.168, 10.041], [4.743, 2.907, 15.789], [1.259, 4.335, 5.856], [4.125, 8.691, 8.4], [1.742, 5.91, 9.607], [7.865, 5.227, 7.072], [2.407, 1.551, 6.132], [7.61, 8.323, 14.953], [7.567, 9.715, 14.036], [0.943, 5.465, 8.279], [9.067, 4.085, 7.151], [7.784, 9.151, 9.102], [8.081, 3.504, 13.473], [0.387, 9.993, 7.682], [9.546, 9.138, 11.695], [2.36, 6.489, 12.152], [1.448, 0.438, 5.436], [0.001, 2.441, 12.037], [1.989, 7.848, 14.222], [7.754, 7.709, 8.371], [0.562, 4.323, 13.764], [8.077, 10.421, 8.137], [6.916, 6.876, 14.474], [2.556, 5.436, 10.905], [0.643, 8.482, 5.499], [5.111, 9.277, 6.06], [0.287, 9.986, 6.059], [4.492, 8.036, 6.944], [2.027, 2.975, 5.399], [0.948, 0.635, 8.683], [1.867, 4.512, 7.359], [1.704, 4.158, 11.431], [8.436, 9.718, 22.319], [7.267, 4.56, 18.229], [4.555, 9.711, 23.805], [5.147, 2.906, 19.532], [1.12, 0.866, 20.003], [5.223, 9.481, 19.025], [3.782, 3.338, 14.556], [2.057, 7.484, 16.39], [8.453, 0.452, 14.67], [6.524, 7.989, 19.82], [0.601, 0.957, 23.416], [3.428, 9.682, 18.271], [7.32, 0.969, 22.036], [7.723, 9.555, 20.197], [0.103, 6.425, 19.653], [5.852, 0.964, 23.429], [6.384, 4.532, 20.042], [3.193, 6.202, 22.325], [6.185, 2.623, 15.144], [1.746, 9.704, 23.843], [5.272, 6.065, 19.323], [4.555, 6.206, 23.807], [2.549, 6.19, 20.32], [1.747, 6.202, 23.844], [7.959, 1.645, 17.167], [7.0, 6.218, 23.857], [1.75, 2.703, 23.843], [7.724, 6.234, 20.303], [4.605, 4.462, 21.842], [0.603, 7.955, 23.42], [4.601, 0.959, 21.844], [0.602, 4.454, 23.419], [0.784, 3.977, 16.54], [1.161, 2.223, 15.959], [4.558, 2.714, 23.798], [10.281, 4.337, 18.393], [8.096, 2.424, 15.205], [1.223, 7.952, 20.086], [0.024, 7.529, 16.485], [3.557, 2.765, 18.382], [2.237, 4.26, 18.108], [8.732, 3.014, 18.355], [9.848, 0.969, 21.832], [2.276, 2.776, 20.234], [9.852, 7.963, 21.836], [4.605, 7.954, 21.847], [9.805, 9.718, 23.79], [5.852, 4.464, 23.431], [8.438, 6.218, 22.325], [0.227, 9.612, 19.537], [7.323, 7.966, 22.039], [7.001, 2.715, 23.851], [6.998, 9.715, 23.848], [2.682, 9.685, 20.286], [1.279, 4.72, 19.87], [4.102, 6.828, 16.324], [2.074, 0.954, 22.028], [9.806, 6.212, 23.798], [7.851, 2.834, 20.186], [8.436, 2.718, 22.32], [3.191, 9.705, 22.326], [3.023, 9.342, 16.315], [5.64, 5.992, 17.298], [2.49, 0.955, 18.465], [9.85, 4.466, 21.836], [2.078, 7.953, 22.035], [7.323, 4.471, 22.041], [2.074, 4.454, 22.03], [10.231, 1.734, 18.928], [9.808, 2.714, 23.792], [5.854, 7.962, 23.434], [3.191, 2.706, 22.321], [1.897, 2.256, 13.86], [6.999, 7.526, 17.97], [1.688, 5.574, 15.701], [5.453, 7.052, 13.853], [9.723, 10.096, 17.103], [9.247, 3.78, 16.194], [3.627, 5.583, 14.3], [10.249, 6.426, 14.444], [6.055, 10.154, 13.823], [4.333, 8.957, 14.47], [6.942, 5.905, 15.757], [5.901, 1.69, 11.973], [6.354, 0.884, 19.906], [8.955, 8.914, 10.216], [8.943, 6.308, 18.122], [2.258, 7.993, 18.343]]}, "structure_after_r2SCAN": {"cell_angstrom": [10.5, 10.5, 29.0], "elements": "Si O O O O Si O Si O O O O O O O O Si O O O O Si Si O Si Si Si Si O O O O O O O O O Si O O O Si Si O O O Si O Si Si Si Si O O Si O O O O O O O Si Si O O Si Si O Si O O Hf O O O Hf O O Hf O Hf Hf Hf O O O Hf Hf Hf O O O O O O O O O O O Hf O Hf Hf O O O Hf Hf O Hf O Hf O O O O O Hf Hf O O O O O Hf O O O O Hf Hf O Hf O O O O O O O Hf Hf Ca O O O Ra O Ca Ca O Ca O Ra Ca O Ca O", "tags": "1111100110011010000000000111011101111111110010011001101101101011000000012121111111212112121212121221222211211111112122222122211122122111222212221111111111111111", "positions_angstrom": [[2.718, -0.041, 11.123], [3.92, 1.79, 16.775], [10.35, -0.01, 11.743], [2.73, 8.934, 11.763], [4.158, 0.106, 10.378], [8.188, 0.898, 6.792], [1.486, 5.811, 5.143], [5.561, 4.628, 10.226], [0.137, 7.919, 11.97], [5.612, 6.841, 7.139], [10.018, 4.666, 8.402], [6.338, 5.68, 9.273], [9.3, 4.864, 11.85], [2.063, 1.444, 7.763], [8.14, 1.32, 11.077], [3.98, 1.221, 5.814], [5.26, 0.381, 6.385], [0.76, 6.857, 7.458], [5.217, 0.581, 7.985], [10.128, 4.132, 5.896], [8.543, 2.496, 7.118], [6.962, 6.324, 7.938], [1.515, 7.2, 6.052], [6.756, 0.891, 5.98], [4.861, 9.972, 9.093], [1.708, 7.908, 12.421], [9.692, 1.354, 11.03], [7.8, 4.711, 12.552], [9.312, 0.175, 5.817], [4.152, 4.318, 16.56], [7.75, 6.088, 13.484], [4.037, 5.147, 10.745], [3.102, 7.544, 6.266], [8.467, 8.962, 12.839], [6.499, 4.725, 11.619], [2.688, 0.962, 12.343], [6.275, 9.423, 9.719], [0.079, 3.978, 12.37], [1.732, 10.355, 9.857], [10.371, 1.523, 9.514], [5.432, 3.162, 9.743], [4.314, 2.923, 15.649], [1.259, 4.335, 5.856], [4.125, 8.691, 8.4], [1.662, 5.84, 9.666], [7.865, 5.227, 7.072], [2.407, 1.551, 6.132], [7.229, 8.274, 14.871], [7.383, 9.607, 13.894], [0.943, 5.465, 8.279], [9.067, 4.085, 7.151], [7.737, 9.157, 9.082], [7.811, 3.378, 13.444], [0.387, 9.993, 7.682], [9.531, 9.122, 11.639], [2.337, 6.435, 12.182], [1.448, 0.438, 5.436], [-0.12, 2.402, 12.106], [1.73, 8.078, 14.018], [7.754, 7.709, 8.371], [0.25, 4.214, 13.953], [8.077, 10.421, 8.137], [6.578, 6.805, 14.43], [2.468, 5.337, 10.96], [0.643, 8.482, 5.499], [5.111, 9.277, 6.06], [0.287, 9.986, 6.059], [4.492, 8.036, 6.944], [2.027, 2.975, 5.399], [0.948, 0.635, 8.683], [1.867, 4.512, 7.359], [1.536, 4.174, 11.616], [7.696, 9.998, 22.143], [6.648, 4.741, 18.084], [3.815, 9.992, 23.63], [4.392, 3.238, 19.279], [0.506, 1.106, 19.805], [4.629, 9.741, 18.821], [3.419, 3.228, 14.334], [1.606, 7.842, 16.131], [8.113, 0.342, 14.702], [5.828, 8.227, 19.667], [-0.139, 1.237, 23.24], [2.932, 10.095, 17.913], [6.58, 1.25, 21.86], [7.048, 9.811, 20.002], [-0.462, 6.796, 19.364], [5.112, 1.244, 23.254], [5.71, 4.723, 19.852], [2.453, 6.482, 22.149], [5.754, 2.625, 15.014], [1.006, 9.984, 23.668], [4.653, 6.305, 19.12], [3.815, 6.486, 23.631], [1.948, 6.48, 20.143], [1.007, 6.482, 23.668], [7.208, 1.752, 17.147], [6.26, 6.498, 23.682], [1.01, 2.983, 23.667], [7.064, 6.497, 20.131], [3.865, 4.742, 21.666], [-0.137, 8.235, 23.245], [3.861, 1.24, 21.668], [-0.138, 4.735, 23.244], [0.309, 4.301, 16.31], [1.371, 2.76, 16.234], [3.818, 2.994, 23.623], [9.667, 4.596, 18.183], [7.636, 2.27, 15.147], [0.782, 8.253, 19.797], [-0.401, 7.901, 16.154], [2.781, 3.062, 18.065], [1.669, 4.766, 17.963], [8.159, 3.161, 18.173], [9.108, 1.249, 21.656], [1.566, 3.08, 20.011], [9.112, 8.243, 21.661], [3.865, 8.234, 21.671], [9.065, 9.998, 23.614], [5.112, 4.744, 23.256], [7.698, 6.498, 22.149], [-0.367, 9.843, 19.439], [6.583, 8.246, 21.864], [6.261, 2.996, 23.676], [6.258, 9.996, 23.673], [2.109, 9.992, 20.107], [0.635, 5.043, 19.648], [3.67, 7.097, 16.135], [1.334, 1.235, 21.852], [9.066, 6.493, 23.622], [7.177, 3.077, 20.027], [7.696, 2.999, 22.145], [2.451, 9.986, 22.151], [2.694, 9.661, 15.992], [5.101, 6.174, 17.137], [1.843, 1.226, 18.286], [9.11, 4.746, 21.66], [1.338, 8.233, 21.859], [6.583, 4.751, 21.865], [1.334, 4.734, 21.854], [9.557, 1.909, 18.775], [9.068, 2.994, 23.616], [5.114, 8.242, 23.258], [2.451, 2.986, 22.146], [1.634, 2.005, 13.967], [6.41, 7.795, 17.831], [1.236, 5.919, 15.532], [5.128, 6.92, 13.786], [8.408, 9.855, 17.43], [8.889, 3.485, 16.1], [3.246, 5.515, 14.364], [9.89, 6.834, 14.158], [5.924, 10.011, 13.429], [4.121, 8.953, 14.229], [6.613, 5.965, 15.8], [5.689, 1.819, 11.927], [5.659, 1.199, 19.656], [8.883, 8.942, 10.207], [8.277, 6.449, 18.011], [1.81, 8.401, 18.068]]}, "run_times": ["melt and quench of 2 cells with the learned potential PET-MAD, 64 runs (160 atoms): 3,443 to 6,582 s each on 4 vCPUs (AMD EPYC, Intel Xeon).", "r²SCAN relaxation, 127 runs (160 atoms): 231 to 2,718 s each on 16 vCPUs (AMD EPYC, Intel Xeon).", "HSE06 single point, 4 runs (160 atoms): 812 to 946 s each on 16 vCPUs (Intel Xeon)."]}